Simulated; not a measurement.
{"formula": "Y3IrSi3", "space_group": "C2/m", "property": "relaxed structure and formation energy", "method": {"name": "r²SCAN", "program": "dft", "known_error": "On alloys and other crystals with few anions or none in our tests, it missed measured formation enthalpies by 0.05 eV per atom and volumes by 1.5% on average. Its competing phases and elements may have used any of our builds. Put on one zero, their energies agreed within 0.13 meV per atom in nine of ten, but about one magnetic run in fifty ended in another state."}, "notes": ["A learned potential took the relaxation's first steps, and DFT finished it. No distortion of lower symmetry was looked for, except any that an order of spins or orbitals brings, so the crystal may be unstable against one.", "The values with spin–orbit coupling rest on a further run, with no atom moved. All the others leave it out.", "The hull is built from a list of measured and predicted phases of these elements, in the same method. Most of those were relaxed by a learned potential and then loosely by DFT, which in a few left the potential's cell as it was.", "In our tests the cohesive energies of 22 transition metals missed by 0.4 eV per atom on average, and a compound carries its elements' errors in proportion.", "The states at the Fermi level are averaged over about 0.1 eV.", "A label such as Y1 counts that element's sites, in the structure's order.", "The formation energy is relative to hcp Y (ferromagnetic in r²SCAN, unlike the real metal; the moments lower that metal by about 40 meV per Y atom), fcc Ir and diamond Si."], "structure": {"cell": {"a": 10.598, "b": 4.226, "c": 13.539, "beta": 111.13}, "sites": [["Y", "4i", 0.0192, 0, 0.3745], ["Y", "4i", 0.1016, 0, 0.9208], ["Y", "4i", 0.2427, 0, 0.2276], ["Ir", "4i", 0.253, 0, 0.5841], ["Si", "4i", 0.3664, 0, 0.4561], ["Si", "4i", 0.3861, 0, 0.9248], ["Si", "4i", 0.4509, 0, 0.7611]], "relaxed_in": "r²SCAN", "before_relaxation": {"source": "a calculated one from the Alexandria database", "space_group": "C2/m", "cell": {"a": 10.619, "b": 4.232, "c": 13.544, "beta": 111.04}, "sites": [["Y", "4i", 0.0183, 0, 0.3738], ["Y", "4i", 0.1021, 0, 0.9209], ["Y", "4i", 0.2429, 0, 0.2273], ["Ir", "4i", 0.2534, 0, 0.5849], ["Si", "4i", 0.3681, 0, 0.456], ["Si", "4i", 0.3865, 0, 0.9253], ["Si", "4i", 0.4516, 0, 0.7617]]}}, "values": {"formation_energy_eV_per_atom": -1.004, "energy_above_hull_meV_per_atom": 0, "cohesive_energy_eV_per_atom": 5.79, "band_gap_eV": 0.0, "states_at_fermi_level_per_eV_per_atom": 0.49, "unenhanced_sommerfeld_coefficient_mJ_per_K2_per_mol_of_atoms": 1.14, "density_g_per_cm3": 6.38, "volume_Å3_per_atom": 20.2, "magnetic_order": "none", "formation_energy_with_spin_orbit_eV_per_atom": -1.001, "band_gap_with_spin_orbit_eV": 0.0, "states_at_fermi_level_with_spin_orbit_per_eV_per_atom": 0.49, "dimensions_of_bonding": 3, "is_polar": false, "nearest_neighbours_Å": {"Ir–Si": 2.42, "Si–Si": 2.54, "Y–Si": 2.89}, "neighbours": {"Y1": "7 Si at 2.89 to 3.44 Å, 4 Ir (1 at 3.02, 2 at 3.10 and 1 at 3.13 Å) and 4 Y (1 at 3.57, 2 at 3.58 and 1 at 3.60 Å)", "Y2": "7 Si at 2.94 to 3.13 Å and 7 Y at 3.47 to 3.75 Å", "Y3": "6 Si at 2.89 to 3.19 Å, 2 Ir at 3.30 Å and 6 Y at 3.47 to 3.69 Å", "Ir": "4 Si (2 at 2.42, 1 at 2.44 and 1 at 2.55 Å), 6 Y at 3.02 to 3.30 Å and 2 Ir at 3.09 Å", "Si1": "3 Ir (2 at 2.42 and 1 at 2.44 Å), 1 Si at 2.65 Å and 5 Y (1 at 2.89, 2 at 3.03 and 2 at 3.10 Å) [1 more Y at 3.44 Å]", "Si2": "2 Si at 2.54 and 2.55 Å (103° apart) and 7 Y at 2.92 to 3.13 Å", "Si3": "1 Si at 2.55 Å, 1 Ir at 2.55 Å (Si–Si–Ir 115°) and 7 Y at 2.89 to 3.19 Å"}, "lowest_mixture_of_other_formulas": [{"formula": "Y2IrSi2", "space_group": "C2/m", "share_of_atoms": 0.714, "formation_energy_eV_per_atom": -1.046, "structure_is_by_analogy": true}, {"formula": "YSi", "space_group": "Cmcm", "share_of_atoms": 0.286, "formation_energy_eV_per_atom": -0.9, "structure_is_from": "the Materials Project"}], "energy_above_that_mixture_meV_per_atom": 0}, "notes_on_the_results": {"notes": ["Another structure of this formula, one built by analogy with a form of Sc₃IrSi₃, in space group Pnma, is level with the crystal, and its volume is about 2% smaller.", "The relaxed crystal is itself among the listed phases, one built by analogy.", "No lower state came from starting with parallel or opposed spins. The first, coarse run had moments, which died in the relaxation."]}, "run_times": {"relaxation_and_ground_state": ["The learned potential PET-MAD, first guess at the structure, which DFT may not use (14 atoms): 12 s on 4 vCPUs (Intel Xeon).", "r²SCAN single point, 2 runs (14 atoms): 15 s (144 k-points, light settings) and 23 s (36 k-points, spin-polarised) on 4 vCPUs (AMD EPYC).", "r²SCAN single point, 10 runs: from 7 s (14 atoms, 160 k-points, light settings) to 35 s (28 atoms, 80 k-points, spin-polarised, light settings) on 16 vCPUs (AMD EPYC), summing to 3.1 min.", "r²SCAN relaxation, 2 runs (14 atoms, 144 k-points, spin-polarised, 6 steps): 36 s each on 16 vCPUs (AMD EPYC).", "r²SCAN single point with band energies (14 atoms, 180 k-points, bands at 236 k-points): 16 s on 16 vCPUs (AMD EPYC).", "r²SCAN single point with density of states (14 atoms, 100 k-points, 800-point k-mesh for the density of states): 13 s on 16 vCPUs (AMD EPYC).", "r²SCAN+SOC single point with density of states (14 atoms, 100 k-points, 800-point k-mesh for the density of states): 51 s on 16 vCPUs (AMD EPYC).", "Together these used 93 vCPU-minutes."]}}